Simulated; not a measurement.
{"formula": "PuPoO4", "space_group": "I4_1/amd", "property": "band gap", "method": {"name": "HSE06, without phonons or spin–orbit coupling", "program": "dft", "known_error": "We have no test on such magnets, and in our tests on four magnetic dioxides of actinides HSE06 missed the measured gap by 0.3 eV on average."}, "notes": ["Whether the gap is direct is judged in the zone of the magnetic cell, which is twice as large as the crystal's primitive cell and folds its bands.", "Spin–orbit coupling, which is left out, splits a partly filled f shell, and may change this gap markedly.", "The remaining notes are on the crystal's structure and ground state.", "Nearly all the compounds of Po from which the hull is built are copies of like elements' compounds, so a missing competing phase is likelier than usual.", "A partly filled 5f shell has several states in r²SCAN, and a calculation can end in one that is up to 0.1 eV per atom above the lowest, with another gap and another ranking of the magnetic orders.", "r²SCAN puts the filled 5f levels of plutonium too high and the empty ones too low, so the real gap may be much wider than r²SCAN's, as it was by 1.5 to 2 eV in our tests of three dioxides.", "r²SCAN can choose the wrong magnetic order, or give one to a crystal that really has none."], "caution": "Some of these results are doubtful; see the notes after them.", "values": {"band_gap_eV": 2.75, "gap_type": "direct", "least_direct_gap_eV": 2.75, "band_gap_with_spin_orbit_eV": null}, "structure": {"origin_choice": 2, "cell": {"a": 5.435, "c": 10.808}, "sites": [["Pu", "4a", 0, 0.75, 0.125], ["Po", "4b", 0, 0.25, 0.375], ["O", "16f", 0.2493, 0, 0]], "relaxed_in": "r²SCAN", "starting_structure": "a calculated one, made by putting other elements into a structure from the Materials Project or the Crystallography Open Database, with its cell estimated from like compounds, by learned potentials and a fit to DFT's volumes"}, "ground_state": {"method": "r²SCAN", "program": "dft", "energy_above_hull_meV_per_atom": 44, "band_gap_eV": 1.13, "band_gap_with_spin_orbit_eV": 1.06, "magnetic_order": "antiferromagnetic"}, "notes_on_the_results": {"notes": ["HSE06's state is the lower of two that were found with the d or f orbitals filled differently, by 116 meV per atom.", "HSE06 with spin–orbit coupling isn't set up here for magnets. The change that the coupling makes in r²SCAN would leave a gap of 2.68 eV, but what it does to this partly filled shell there needn't hold in HSE06.", "The remaining notes are on the crystal's structure and ground state.", "The ground state's moments on plutonium are the spins alone, without the orbital moments that spin–orbit coupling brings. The real moments on plutonium, and their order, may be quite different, or they may vanish.", "In its magnetic order, a distortion strains the crystal by up to 0.6% and shifts atoms by up to 0.02 Å, which is averaged out in the structure that is given.", "A run with spin–orbit coupling can settle in several states, so it was started both afresh and from the saved density of a run without the coupling. The start from the density gives the values with the coupling, since it ended 35 meV per Pu atom below the fresh start, which had a gap of 1.02 eV. These starts can't rule out a still lower state. Each run that read the density was on the DFT code, and its time includes a repeat of the run that saved it."]}, "run_times": {"this_property": ["HSE06 single point with band energies, 2 runs (24 atoms, 24 k-points, bands at 5 k-points, spin-polarised): 8.6 to 11 min each on 16 vCPUs.", "PBEsol+U single point, 2 runs (24 atoms, 12 k-points, spin-polarised): 26 to 39 s each on 4 vCPUs.", "PBEsol+U search for the lowest filling of the orbitals (24 atoms, 12 k-points, spin-polarised, light settings): 4.6 min on 4 vCPUs (Intel Xeon).", "Together these used 5.5 vCPU-hours."]}}